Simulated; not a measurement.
{"formula": "LiAc4CuO8", "space_group": "Cmmm", "property": "relaxed structure and formation energy", "method": {"name": "r²SCAN", "program": "dft", "known_error": "On oxides and halides in our tests, it missed measured formation enthalpies by 0.07 eV per atom and volumes by 1% on average."}, "notes": ["A learned potential took the relaxation's first steps, and DFT finished it. No distortion of lower symmetry was looked for, except any that an order of spins or orbitals brings, so the crystal may be unstable against one.", "The values with spin–orbit coupling rest on a further run, with no atom moved. All the others leave it out.", "The hull is built from a list of measured and predicted phases of these elements, in the same method. Most of those were relaxed by a learned potential and then loosely by DFT, which in a few left the potential's cell as it was.", "In our tests the cohesive energies of 22 transition metals missed by 0.4 eV per atom on average, and a compound carries its elements' errors in proportion.", "A label such as Ac1 counts that element's sites, in the structure's order.", "The formation energy is relative to bcc Li, fcc Cu, fcc Ac and O₂ molecules.", "Our list of phases has no other structure of this formula, so none was compared.", "Actinium has no stable isotope, so this crystal is radioactive.", "In our tests on oxides and fluorides of Cu or Ag that is beyond divalent, the gap in r²SCAN was typically 45 to 65% narrower than HSE06's, which may itself be too wide."], "caution": "Some of these results are doubtful; see the notes after them.", "values": {"formation_energy_eV_per_atom": -2.942, "energy_above_hull_meV_per_atom": 14, "cohesive_energy_eV_per_atom": 5.96, "band_gap_eV": 0.53, "gap_is_direct": false, "least_direct_gap_eV": 0.83, "density_g_per_cm3": 8.26, "volume_Å3_per_atom": 15.89, "magnetic_order": "none", "formation_energy_with_spin_orbit_eV_per_atom": -2.939, "band_gap_with_spin_orbit_eV": 0.51, "least_direct_gap_with_spin_orbit_eV": 0.76, "dimensions_of_bonding": 3, "is_polar": false, "nearest_neighbours_Å": {"Cu–O": 1.89, "Li–O": 2.24, "Ac–O": 2.46}, "neighbours": {"Li": "4 O at 2.24 Å [LiO₄ square]", "Cu": "4 O at 1.89 Å [CuO₄ square]", "Ac1": "8 O (4 at 2.46 and 4 at 2.82 Å) [AcO₈ cube]", "Ac2": "8 O (4 at 2.47 and 4 at 2.82 Å) [AcO₈ cube]", "O1": "4 Ac (2 at 2.46 and 2 at 2.47 Å)", "O2": "1 Cu at 1.89 Å, 1 Li at 2.24 Å and 4 Ac at 2.82 Å"}, "shortest_distances_of_other_pairs_Å": {"Li–Ac": 3.49, "Cu–Ac": 3.49, "Ac–Ac": 3.82}, "lowest_mixture_of_other_formulas": [{"formula": "Ac2O3", "space_group": "P-3m1", "share_of_atoms": 0.595, "formation_energy_eV_per_atom": -3.6, "structure_is_from": "the Materials Project"}, {"formula": "AcCuO3", "space_group": "Pm-3m", "share_of_atoms": 0.238, "formation_energy_eV_per_atom": -2.277, "structure_is_from": "the Materials Project"}, {"formula": "Li3CuO3", "space_group": "P4_2/mnm", "share_of_atoms": 0.167, "formation_energy_eV_per_atom": -1.626, "structure_is_from": "the Materials Project"}], "energy_above_that_mixture_meV_per_atom": 14}, "structure": {"cell": {"a": 5.838, "b": 13.05, "c": 5.84}, "sites": [["Li", "2a", 0, 0, 0], ["Cu", "2c", 0.5, 0, 0.5], ["Ac", "4i", 0, 0.3536, 0], ["Ac", "4j", 0, 0.1473, 0.5], ["O", "8m", 0.25, 0.25, 0.2485], ["O", "8o", 0.2707, 0, 0.2711]], "relaxed_in": "r²SCAN", "before_relaxation": {"source": "a guess, made by putting other elements into another crystal's structure, and relaxing or resizing it with learned potentials", "space_group": "Cmmm", "cell": {"a": 5.809, "b": 12.822, "c": 5.809}, "sites": [["Li", "2a", 0, 0, 0], ["Cu", "2c", 0.5, 0, 0.5], ["Ac", "4i", 0, 0.3561, 0], ["Ac", "4j", 0, 0.144, 0.5], ["O", "8m", 0.25, 0.25, 0.2495], ["O", "8o", 0.2597, 0, 0.2599]]}}, "notes_on_the_results": {"notes": ["With a gap as narrow as this crystal's, r²SCAN can put the wrong valley lowest, as it does in Ge.", "Through its 4 O, Li shares edges with 8 Ac, and corners with 4 Cu. Through its 4 O, Cu shares edges with 8 Ac, and corners with 4 Li. Through its 8 O, each Ac shares a face with 1 Ac, edges with 2 Li, 2 Cu and 8 Ac, and corners with 4 Ac.", "The relaxed crystal is itself among the listed phases, one built by analogy with a form of LiLa₄AuO₈.", "No moments survive from a start with parallel spins.", "The band gap is indirect, from a point near k = (0, 0, 0.44) to a point near k = (0.51, 0.01, 0.5). The least direct gap lies at a point near k = (0.57, 0, 0.45). Here k is in the reciprocal axes of the conventional cell."]}, "run_times": {"relaxation_and_ground_state": ["The learned potential PET-MAD, first guess at the structure, which DFT may not use (14 atoms): 13 s on 4 vCPUs (AMD EPYC).", "r²SCAN single point, 4 runs (14 atoms): from 23 s (200 k-points) to 58 s (48 k-points, spin-polarised) on 4 vCPUs, summing to 2.6 min.", "r²SCAN relaxation (14 atoms, 200 k-points, 6 steps): 65 s on 16 vCPUs (Intel Xeon).", "r²SCAN single point with band energies (14 atoms, 120 k-points, bands at 115 k-points): 25 s on 16 vCPUs (Intel Xeon).", "r²SCAN single point with band energies, 2 runs (14 atoms, 120 k-points): 19 s (bands at 29 k-points) and 23 s (bands at 45 k-points) on 4 vCPUs (AMD EPYC).", "r²SCAN+SOC single point with band energies (14 atoms, 75 k-points, bands at 14 k-points): 39 s on 16 vCPUs (AMD EPYC).", "Together these used 48 vCPU-minutes."]}}